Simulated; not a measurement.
{"material": "amorphous SiO₂/largely crystalline HfO₂ with an oxide layer of 50% Ca and 50% Nb, at 3.6×10¹⁴ cations/cm²", "family": "thinner and thicker dipole layers between amorphous silica and largely crystalline hafnia", "design": {"dopant": "Ca", "codopant": "Nb", "share": 50, "cations": 4}, "added_cations_1e14_per_cm2": {"Ca": 1.81, "Nb": 1.81}, "method": "Learned potentials made this structure. NEP89 quenched the two films, and PET-MAD relaxed them, and then, with every mass set to 25 u, melted the middle of the stack at 5000 K, held it at 3200 K for 4.5 ps, cooled it to 1400 K in 9 ps and then to 100 K, and relaxed it. r²SCAN at 500 eV (PAW, Γ point, dipole correction) then relaxed it for up to 12 steps, towards 0.12 eV/Å. Atoms tagged 0 stayed where the potentials put them, and those tagged 2 moved as one body. The undoped stacks' and crystalline oxides' values were calculated beforehand in the DFT code, with the same PAW files. A threshold shift is the vacuum step of a blank, which is the same stack with a layer of HfO₂, less this stack's. The blank's layer has as many cations as this one. What HSE06 adds to the blank is taken from a blank with eight. No cell was tested for whether bonds still join the silica to the hafnia.", "check_against_measurements": "At this dose the method failed its check. With La, Al and Y, mean shifts from the blank were 0.165 V off, where predicting no shift gives 0.166, though the three came out in the measured order. From the stack with no layer, which wasn't the check's zero, they were 0.05 V off. The measured values were interpolated or scaled from other doses, and the other elements and quantities are unchecked at this one. No measured shift was compared for Ca. No measured shift was compared for Nb.", "limits": "There is no silicon channel, gate metal or fixed charge, and the layer was put at the interface by hand. The potentials have no explicit long-range electrostatics. PET-MAD's energies favour large dipoles more than r²SCAN's do, so it probably exaggerates differences between layers. The slab's free faces can set its gap. The melt's height is fixed by an assumed volume for each oxide, which the added thickness mostly repeats.", "note": "This is one small glass. Its step scatters from glass to glass by 0.6 to 1.2 V, depending on the layer, so only the mean of many is a prediction. A state's shares are as the DFT code divides it among the atoms, and another division would give other shares.", "zero_of_the_shifts": "The blank only adds HfO₂ to HfO₂, which should shift nothing, yet its vacuum step lies 0.21 ± 0.05 V from that of the stack with no layer, for an unknown cause. So the zero of these shifts is unsure by about that much, and those from the blank were mostly more negative than the measured ones.", "threshold_shift_of_all_cells_V": {"mean": -0.224, "standard_error": 0.067, "cells": 128, "mean_from_the_stack_with_no_layer": -0.011}, "r2SCAN": {"vacuum_step_hafnia_less_silica_eV": -1.592, "slab_gap_eV": 3.498, "highest_filled_state_shares": {"Si": 0.04, "O": 0.95, "Hf": 0.01, "Nb": 0.0, "Ca": 0.01}, "lowest_empty_state_shares": {"Si": 0.01, "O": 0.37, "Hf": 0.18, "Nb": 0.44, "Ca": 0.01}, "threshold_shift_V": 0.06, "largest_force_left_eV_per_angstrom": 0.385, "dopants": {"Ca": {"effective_coordination_number": 5.98, "oxygen_bond_angstrom": 2.41, "share_of_its_oxygens_on_Si": 0.42, "share_of_its_oxygens_on_Hf": 0.58}, "Nb": {"effective_coordination_number": 4.77, "oxygen_bond_angstrom": 1.927, "share_of_its_oxygens_on_Si": 0.36, "share_of_its_oxygens_on_Hf": 0.73}}, "Si_O_Si_bridges": 45, "oxygens_on_one_Si": 7, "O_O_bonds": 0}, "structure_from_the_learned_potentials": {"cell_angstrom": [10.5, 10.5, 28.0], "elements": "Si O O Si O O O O O O O O O O Si O O O O Si O Si O Si O O O Si O O Si O Si Si O O O O O Si O O Si Si Si Si Si O O O O O O Si Si O O O Si Si Si Si O O O O O O Si Si O O O O Hf O O Hf Hf O O Hf O O O O O Hf Hf O O Hf Hf O O Hf O O O O O Hf O O O Hf Hf Hf O O Hf O O O Hf O O O O O O O O Hf O Hf Hf Hf Hf O O O O O O O O Hf Hf Hf Hf O O O O Nb Nb O O Ca O O O O Ca", "tags": "10011111001101001000000010101101100110010001010000011001001111001111100122122122222111111222112121112121222112121222112211221121211122121222111111111111111", "positions_angstrom": [[5.47, 5.354, 10.116], [6.033, 1.217, 6.509], [3.886, 8.082, 8.825], [3.268, 4.751, 12.217], [1.883, 1.907, 13.284], [1.836, 7.86, 13.064], [0.005, 0.594, 9.565], [6.775, 4.489, 10.605], [4.447, 2.524, 8.235], [1.002, 2.716, 5.472], [3.819, 3.155, 12.338], [7.74, 2.36, 11.695], [8.086, 0.843, 8.194], [1.711, 7.856, 10.113], [3.244, 1.565, 8.765], [6.092, 9.52, 8.041], [1.639, 4.837, 11.812], [9.304, 9.105, 8.244], [6.905, 5.936, 6.237], [1.547, 9.244, 6.076], [5.449, 5.414, 8.488], [9.769, 4.477, 8.704], [0.288, 3.91, 7.604], [2.596, 6.413, 6.199], [6.238, 0.451, 12.699], [10.462, 9.365, 5.796], [8.59, 10.175, 10.632], [6.982, 0.121, 7.211], [3.973, 6.229, 12.69], [4.031, 4.882, 10.658], [2.14, 1.703, 6.087], [9.309, 4.503, 11.829], [5.325, 7.057, 12.401], [4.805, 9.402, 9.012], [7.857, 9.764, 6.143], [8.901, 3.378, 9.524], [4.863, 7.511, 16.001], [8.753, 5.523, 8.014], [1.642, 5.239, 5.601], [2.985, 1.822, 11.993], [5.622, 3.816, 6.336], [9.032, 7.354, 6.18], [8.516, 5.862, 6.45], [7.207, 1.684, 13.05], [4.952, 2.414, 6.685], [10.096, 0.182, 11.108], [9.152, 8.893, 6.608], [4.192, 6.049, 6.179], [2.104, 0.169, 5.535], [2.278, 7.878, 5.494], [9.487, 4.816, 5.589], [2.744, 1.825, 10.335], [0.392, 9.436, 11.715], [5.515, 5.344, 6.852], [2.284, 7.912, 8.576], [5.335, 9.698, 10.503], [2.138, 6.531, 7.754], [2.01, 1.713, 7.723], [9.072, 10.452, 9.08], [1.131, 7.992, 11.633], [0.164, 5.316, 11.356], [8.152, 3.716, 10.937], [3.814, 0.082, 8.603], [1.738, 9.137, 7.679], [0.171, 5.297, 9.748], [9.639, 1.228, 16.035], [5.794, 6.804, 10.875], [5.3, 4.594, 17.046], [5.076, 10.06, 12.049], [0.465, 4.179, 6.014], [3.65, 2.209, 5.737], [5.027, 8.616, 12.8], [7.324, 10.07, 22.462], [2.077, 3.058, 22.479], [5.254, 8.27, 17.956], [2.077, 10.063, 22.467], [4.52, 6.556, 22.528], [2.081, 8.153, 18.302], [5.949, 3.059, 20.988], [9.764, 3.062, 22.525], [7.324, 3.066, 22.455], [0.704, 10.064, 20.995], [9.766, 6.566, 22.519], [7.835, 3.692, 16.568], [6.154, 6.626, 18.839], [9.121, 5.298, 18.127], [6.48, 3.085, 18.866], [2.45, 3.2, 15.107], [7.151, 4.962, 18.204], [2.076, 6.566, 22.478], [4.52, 3.053, 22.523], [0.706, 3.065, 21.004], [3.608, 4.693, 18.143], [1.118, 10.112, 18.864], [10.089, 4.813, 20.71], [5.971, 2.966, 15.795], [2.113, 8.311, 20.515], [10.376, 2.86, 18.329], [5.85, 10.126, 18.912], [3.707, 0.389, 12.251], [7.361, 8.313, 20.51], [9.952, 6.982, 17.207], [10.087, 8.315, 20.704], [1.862, 1.377, 17.055], [2.116, 4.816, 20.522], [8.619, 8.314, 22.092], [3.368, 1.306, 22.1], [6.978, 1.158, 18.452], [4.136, 2.358, 15.624], [7.362, 4.821, 20.506], [2.982, 0.964, 18.549], [4.52, 10.056, 22.526], [7.568, 6.441, 16.427], [9.766, 10.064, 22.518], [8.616, 1.314, 22.089], [7.36, 1.314, 20.504], [0.638, 6.853, 18.865], [3.683, 2.795, 18.723], [10.088, 1.317, 20.705], [4.833, 1.307, 20.704], [1.373, 7.73, 16.505], [8.622, 0.21, 18.114], [4.838, 4.81, 20.713], [3.368, 8.306, 22.101], [0.427, 10.227, 14.384], [8.182, 10.202, 15.869], [8.616, 4.813, 22.092], [10.474, 0.983, 17.806], [5.95, 10.059, 20.993], [2.847, 4.698, 13.986], [3.606, 9.558, 18.011], [7.898, 8.728, 14.444], [2.112, 1.318, 20.516], [4.836, 8.307, 20.71], [10.177, 1.411, 12.114], [7.326, 6.565, 22.472], [8.395, 1.001, 13.972], [0.707, 6.564, 21.001], [5.955, 6.56, 20.998], [3.372, 4.807, 22.106], [9.791, 3.924, 16.642], [6.662, 1.197, 16.446], [9.47, 8.781, 16.492], [6.339, 6.574, 13.6], [10.412, 6.868, 11.824], [10.46, 1.375, 14.017], [6.66, 7.498, 15.264], [6.523, 2.844, 13.942], [10.213, 5.703, 15.752], [10.276, 8.082, 14.2], [3.584, 6.825, 18.352], [6.669, 9.025, 16.684], [0.375, 3.063, 15.043], [2.311, 4.448, 16.745], [2.899, 6.848, 14.782]]}, "structure_after_r2SCAN": {"cell_angstrom": [10.5, 10.5, 28.0], "elements": "Si O O Si O O O O O O O O O O Si O O O O Si O Si O Si O O O Si O O Si O Si Si O O O O O Si O O Si Si Si Si Si O O O O O O Si Si O O O Si Si Si Si O O O O O O Si Si O O O O Hf O O Hf Hf O O Hf O O O O O Hf Hf O O Hf Hf O O Hf O O O O O Hf O O O Hf Hf Hf O O Hf O O O Hf O O O O O O O O Hf O Hf Hf Hf Hf O O O O O O O O Hf Hf Hf Hf O O O O Nb Nb O O Ca O O O O Ca", "tags": "10011111001101001000000010101101100110010001010000011001001111001111100122122122222111111222112121112121222112121222112211221121211122121222111111111111111", "positions_angstrom": [[5.567, 5.394, 10.089], [6.033, 1.217, 6.509], [3.886, 8.082, 8.825], [3.45, 4.651, 12.184], [1.952, 1.904, 13.247], [2.002, 7.913, 12.962], [0.04, 0.506, 9.551], [6.932, 4.658, 10.599], [4.447, 2.524, 8.235], [1.002, 2.716, 5.472], [3.947, 3.026, 12.184], [7.651, 2.387, 11.554], [8.086, 0.843, 8.194], [1.676, 7.884, 10.079], [3.244, 1.565, 8.765], [6.092, 9.52, 8.041], [1.778, 4.755, 11.866], [9.304, 9.105, 8.244], [6.905, 5.936, 6.237], [1.547, 9.244, 6.076], [5.449, 5.414, 8.488], [9.769, 4.477, 8.704], [0.288, 3.91, 7.604], [2.596, 6.413, 6.199], [6.214, 0.49, 12.701], [10.462, 9.365, 5.796], [8.588, 10.192, 10.635], [6.982, 0.121, 7.211], [4.061, 6.215, 12.625], [4.178, 4.825, 10.652], [2.14, 1.703, 6.087], [9.433, 4.375, 11.848], [5.387, 7.069, 12.308], [4.805, 9.402, 9.012], [7.857, 9.764, 6.143], [8.914, 3.356, 9.488], [5.018, 7.687, 15.631], [8.753, 5.523, 8.014], [1.642, 5.239, 5.601], [3.015, 1.759, 11.938], [5.622, 3.816, 6.336], [9.032, 7.354, 6.18], [8.516, 5.862, 6.45], [7.108, 1.802, 12.939], [4.952, 2.414, 6.685], [10.111, 0.14, 11.095], [9.152, 8.893, 6.608], [4.192, 6.049, 6.179], [2.104, 0.169, 5.535], [2.278, 7.878, 5.494], [9.487, 4.816, 5.589], [2.695, 1.774, 10.312], [0.333, 9.378, 11.784], [5.515, 5.344, 6.852], [2.284, 7.912, 8.576], [5.359, 9.71, 10.492], [2.138, 6.531, 7.754], [2.01, 1.713, 7.723], [9.07, 10.446, 9.079], [1.17, 7.965, 11.607], [0.29, 5.224, 11.388], [8.216, 3.736, 10.905], [3.814, 0.082, 8.603], [1.738, 9.137, 7.679], [0.215, 5.224, 9.779], [9.608, 1.801, 15.92], [5.782, 6.891, 10.757], [5.25, 4.851, 16.764], [5.094, 10.055, 12.032], [0.465, 4.179, 6.014], [3.65, 2.209, 5.737], [5.138, 8.617, 12.794], [7.457, 10.316, 22.01], [2.209, 3.305, 22.028], [5.3, 8.524, 17.512], [2.209, 10.309, 22.016], [4.652, 6.802, 22.077], [2.122, 8.47, 17.843], [6.081, 3.305, 20.536], [9.896, 3.309, 22.074], [7.456, 3.312, 22.004], [0.836, 10.31, 20.544], [9.898, 6.812, 22.068], [7.791, 3.997, 16.135], [6.221, 6.897, 18.426], [9.155, 5.44, 17.802], [6.542, 3.29, 18.386], [2.514, 3.171, 15.096], [7.166, 5.223, 17.798], [2.208, 6.812, 22.026], [4.652, 3.3, 22.072], [0.838, 3.311, 20.553], [3.579, 5.004, 17.955], [1.226, 10.355, 18.413], [10.221, 5.06, 20.258], [5.94, 3.183, 15.63], [2.245, 8.557, 20.064], [10.549, 3.194, 18.112], [5.877, 10.381, 18.47], [3.681, 0.302, 12.223], [7.493, 8.559, 20.059], [9.975, 7.113, 16.912], [10.22, 8.561, 20.252], [1.768, 1.674, 16.614], [2.248, 5.062, 20.071], [8.751, 8.56, 21.641], [3.501, 1.552, 21.649], [7.065, 1.358, 18.045], [4.151, 2.235, 16.004], [7.495, 5.067, 20.055], [3.234, 1.34, 17.843], [4.652, 10.302, 22.074], [7.728, 6.731, 16.149], [9.898, 10.31, 22.067], [8.748, 1.56, 21.638], [7.492, 1.56, 20.052], [0.786, 7.035, 18.45], [3.711, 3.13, 18.517], [10.22, 1.563, 20.254], [4.965, 1.553, 20.253], [1.428, 7.918, 16.086], [8.718, 0.393, 17.791], [4.97, 5.056, 20.262], [3.5, 8.552, 21.65], [0.202, 10.525, 14.463], [8.355, 10.402, 15.586], [8.748, 5.06, 21.641], [10.516, 1.303, 17.652], [6.082, 10.306, 20.542], [3.288, 4.503, 13.949], [3.67, 9.818, 17.448], [8.116, 8.916, 14.143], [2.245, 1.564, 20.064], [4.968, 8.554, 20.259], [10.258, 1.456, 11.983], [7.458, 6.811, 22.02], [8.399, 1.292, 13.817], [0.839, 6.81, 20.55], [6.087, 6.806, 20.547], [3.504, 5.053, 21.654], [9.792, 4.087, 16.327], [6.802, 1.435, 16.077], [9.54, 8.947, 16.311], [6.522, 6.593, 13.378], [10.544, 6.774, 11.852], [10.444, 1.664, 13.867], [6.828, 7.72, 14.909], [6.328, 2.961, 13.747], [10.286, 5.848, 15.46], [10.524, 8.306, 14.135], [3.646, 7.144, 17.929], [6.749, 9.303, 16.252], [0.51, 3.375, 14.711], [2.368, 4.647, 16.487], [3.012, 6.764, 14.686]]}, "run_times": ["melt and quench of 2 cells with the learned potential PET-MAD, 64 runs (155 atoms): 2,238 to 5,243 s each on 4 vCPUs (AMD EPYC, Intel Xeon).", "r²SCAN relaxation, 128 runs (155 atoms): 98 to 640 s each on 16 vCPUs (AMD EPYC, Intel Xeon).", "HSE06 single point, 4 runs (155 atoms): 400 to 647 s each on 16 vCPUs (AMD EPYC)."]}